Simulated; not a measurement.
{"subject": "2H-WS₂ with Tc on 4.17% of the W sites (7.7×10²⁰ cm⁻³)", "series": ["Dopants on 4.17% of the W sites of 2H-WS₂ (7.7×10²⁰ cm⁻³)", "Tc on W in 2H-WS₂"], "host": {"name": "2H-WS₂", "space_group": "P6_3/mmc", "conventional_vectors_ang": {"a": [3.17, 0.0, 0.0], "b": [-1.585, 2.746, 0.0], "c": [0.0, 0.0, 12.494]}, "about": "Its lattice was relaxed beforehand in our DFT code, with r²SCAN+rVV10. It's the bulk layered crystal, and not a monolayer. Where the cell has several layers, only one holds a dopant.", "conduction_edge_at": "0.53 of the way from Γ to K", "valence_edge_at": "Γ"}, "cell": {"about": "One neutral dopant in a periodic cell with the undoped lattice, so the dopants form an ordered array, all of them substitutional, with no pairs, clusters or compensating defects. It doesn't show whether so much can be dissolved, or how much of it would be active in a real sample. In particular, one neutral dopant can't form a negative DX centre by taking another's electron.", "formula": "W23S48Tc", "nearest_dopants_apart_ang": 11.0, "vectors_ang": [[0.0, -10.983, 0.0], [-9.511, -5.491, 0.0], [0.0, 0.0, -12.494]]}, "structure": {"method": "r²SCAN+rVV10 in VASP 6.6.1 (our patched build), on a k-mesh of 3×3×3, through Γ, with our own optimiser. PBEsol first relaxed 6 starts with no symmetry in a cell of 72 atoms: the dopant on its site, with its neighbours moved out or in, with a bond broken in either of two ways, and shaken. r²SCAN+rVV10 then relaxed the lowest few there, each with the symmetry that it nearly had, and the best once more with no symmetry and a bond stretched. A form with less symmetry is taken only if it's lower by about 0.03 eV. In r²SCAN+rVV10, a dopant whose valence differs from the replaced atom's began with a moment, and unless one is given lost it, or was lower without it. A hybrid's own relaxation, which wasn't run, might trap a carrier that this leaves free.", "site": "W site, beside 6 S", "point_group": "mm2", "keeps_the_site's_symmetry": false, "dopant's_move_ang": 0.13, "bonds_ang": ["S 2.361", "S 2.361", "S 2.409", "S 2.409", "S 2.409", "S 2.409"], "moment_bohr_magnetons": 0.99, "the_replaced_atom's_bonds_ang": ["S 2.409", "S 2.409", "S 2.409", "S 2.409", "S 2.409", "S 2.409"], "atoms_near_the_dopant_ang": ["Tc 0.000 0.000 0.000", "S 1.516 -0.875 1.583", "S 1.516 -0.875 -1.583", "S -0.129 1.854 1.534", "S -0.129 1.854 -1.534", "S -1.670 -0.815 1.534", "S -1.670 -0.815 -1.534", "W 3.066 0.045 0.000", "W 1.494 -2.678 0.000", "W -1.699 -2.665 0.000", "W 1.458 2.804 0.000", "W -1.738 2.830 0.000", "W -3.319 0.090 0.000", "S 3.049 1.889 1.562", "S 3.049 1.889 -1.561", "S -0.111 -3.585 1.562", "S -0.111 -3.585 -1.561", "S -3.296 1.903 1.571", "S -3.296 1.903 -1.571"], "other_forms": [{"energy_over_it_eV": 0.09, "site": "W site, beside 6 S", "point_group": "-6m2", "keeps_the_site's_symmetry": true, "dopant's_move_ang": 0.0, "bonds_ang": ["S 2.391", "S 2.391", "S 2.391", "S 2.391", "S 2.391", "S 2.391"], "moment_bohr_magnetons": 0.62}], "notes": ["Another site or form lies close, and the other methods might prefer it."]}, "lattice_strain": {"method": "r²SCAN+rVV10 in VASP 6.6.1 (our patched build): the doped cell's stress, less the undoped cell's and corrected for the plane waves' cutoff and the forces left on its atoms, over the host's stiffness. This is the strain that would free the cell, to first order, averaged over the dopant's orientations. It includes the free carriers' own effect. The bands below are at the undoped lattice, and the gap's further change is the undoped host's under this strain, in r²SCAN+rVV10.", "known_error": "Against measured lattices, for 17 dopants in Si, Ge, diamond, GaAs, GaSb and two oxides, the median error in the strain over the dopants' density was 0.25 Å³, or 9%, with every sign right, which passed our check. In those oxides, Nb's in SrTiO₃ was 1% too large, and Sn's in In₂O₃ 37% too small. It has no layered host.", "mean_linear_strain_percent": -0.009, "by_axis_percent": {"across c": 0.024, "along c": -0.075}, "linear_strain_over_the_dopants'_density_ang3": -0.12, "gap's_further_change_eV": -0.004}, "bands": {"method": "Each method is a self-consistent run in VASP 6.6.1 (our patched build) on the structure above, with a Gaussian smearing of 0.08 eV and no spin–orbit coupling. Our own script unfolds its orbitals by projecting them on the host's Bloch states. A doped cell's band edge is where most of the weight of the host's edge state has gone, so the dopant's own states may lie in the gap beyond it. Where the dopant splits degenerate states, an edge or valley is the mean of those that fold onto one k-point of the cell. Changes are from the same cell with no dopant, and an edge's own shift is against the mean potential at the cores of the host's atoms beyond the dopant's neighbours. A share on an atom is that of the weight within all the atoms' spheres. Carriers count as free where over half of their orbital (or 35%, if that gives a whole number of them) lies on the host's few states nearest the edge, or nearly all on its nearest dozen, and the edge itself holds some. Two filled orbitals that share one such state evenly count as one. The plane waves reach 430 eV, with the PAW files S_GW, Tc_sv and W_sv. Levels are from the doped cell's valence edge, and their ranges are over the k-points that were run. The dopant's own are the states with over a quarter of their weight on it, within the energies that were looked at. For these levels, an edge that isn't well defined is taken as the undoped cell's, aligned by the potential at the cores, or, in a cell with no free carriers or partly filled band, as its lowest empty level, if that is higher.", "known_error": "Which of a dopant's carriers are bound, and its own levels, weren't checked against measurements, and one dopant in a cell can't be a mixture of charge states. Mo on 6.25% of In₂O₃'s In sites has no free electrons here in HSE06, though measured Mo-doped films have 2 to 5×10²⁰ cm⁻³. In our tests on F in ZnO and Al in Si, a cutoff of 620 eV with finer grids moved the meta-GGAs' change of gap, Fermi level and mass by at most 1%. For Al in 54 atoms of Si, a finer k-mesh moved HSE06's by 3%, 1% and under 1%. The array's shape matters. For 147 dopants in two shapes of cell, scaled to one concentration, r²SCAN's change of gap differed by a median of 0.012 eV (28% of it), and for one in ten by over 0.04 eV, or more than its own size. ", "r²SCAN, a meta-GGA": {"k_mesh": "3×3×3, through Γ", "spin": "It was started with a moment, and the array's moments are all parallel. An edge's level is the two spins' mean.", "outcome": "It gives no free carriers.", "moment_bohr_magnetons": {"cell": 0.99, "in_the_dopant's_sphere": 0.46, "in_its_neighbours'": 0.11}, "undoped_gap_eV": 1.149, "conduction_edge": {"note": "It isn't well defined, since the dopant spreads its weight over levels that lie well apart.", "split_in_the_minority_spin_between": [{"shift_eV": -0.206, "weight_percent": 22}, {"shift_eV": -0.077, "weight_percent": 14}, {"shift_eV": 0.01, "weight_percent": 40}, {"shift_eV": 0.106, "weight_percent": 16}]}, "valence_edge": {"shift_eV": -0.049, "weight_kept_percent": 93, "on_the_dopant_percent": 5.3, "minority_spin_over_majority_eV": 0.048}, "gap_between_the_cell's_filled_and_empty_bands_at_the_k_points_run_eV": 0.18, "next_valleys": [{"band": "conduction", "at": "0.25 of the way from K to H", "from_the_edge_when_undoped_eV": 0.169, "change_eV": null}], "impurity_bands_in_the_gap": [{"spin": "majority", "mean_eV": 0.72, "range_eV": [0.54, 0.8], "filled_percent": 99, "on_the_dopant_percent": 32, "on_its_neighbours_percent": 16, "can_hold_electrons": 1}], "dopant's_own_levels": [{"shell": "d", "lies": "in the gap", "spin": "majority", "mean_eV": 0.73, "range_eV": [0.54, 0.8], "filled_percent": 99, "on_the_dopant_percent": 32}, {"shell": "d", "lies": "in the conduction band", "spin": "minority", "mean_eV": 1.39, "range_eV": [1.04, 1.58], "filled_percent": 0, "on_the_dopant_percent": 32}, {"shell": "d", "lies": "in the conduction band", "spin": "majority", "mean_eV": 1.58, "range_eV": [1.2, 2.14], "filled_percent": 0, "on_the_dopant_percent": 33}, {"shell": "d", "lies": "in the conduction band", "spin": "minority", "mean_eV": 2.03, "range_eV": [1.88, 2.2], "filled_percent": 0, "on_the_dopant_percent": 36}], "energies_looked_at_eV": [-1.1, 2.3]}, "TASK, a meta-GGA made for band gaps": {"k_mesh": "3×3×3, through Γ", "spin": "It was started with a moment, and the array's moments are all parallel. An edge's level is the two spins' mean.", "outcome": "It gives no free carriers.", "moment_bohr_magnetons": {"cell": 0.99, "in_the_dopant's_sphere": 0.52, "in_its_neighbours'": 0.08}, "undoped_gap_eV": 1.373, "gap_change_eV": 0.041, "conduction_edge": {"shift_eV": -0.006, "weight_kept_percent": 75, "on_the_dopant_percent": 3.0, "split_in_the_minority_spin_between": [{"shift_eV": -0.311, "weight_percent": 13}, {"shift_eV": -0.11, "weight_percent": 15}, {"shift_eV": 0.031, "weight_percent": 59}], "minority_spin_over_majority_eV": 0.012}, "valence_edge": {"shift_eV": -0.047, "weight_kept_percent": 94, "on_the_dopant_percent": 5.2, "minority_spin_over_majority_eV": 0.047}, "gap_between_the_cell's_filled_and_empty_bands_at_the_k_points_run_eV": 0.215, "next_valleys": [{"band": "conduction", "at": "0.25 of the way from K to H", "from_the_edge_when_undoped_eV": 0.023, "change_eV": -0.025}], "conduction_band_at_the_level_that_one_electron_for_each_dopant_would_reach": {"slope_over_the_undoped_band's": 0.99, "at_each_pair_of_k_points": [0.99, 1.0, 1.0], "with_only_the_seven_nearest_put_down_to_the_array": 1.0, "with_the_array's_own_slowing": 0.94, "weight_kept_percent": 77, "on_the_dopant_percent": 3.8, "mostly_in_its_shell": "d", "on_the_replaced_atom_when_undoped_percent": 3.1}, "impurity_bands_in_the_gap": [{"spin": "majority", "mean_eV": 0.8, "range_eV": [0.63, 0.88], "filled_percent": 100, "on_the_dopant_percent": 34, "on_its_neighbours_percent": 16, "can_hold_electrons": 1}], "dopant's_own_levels": [{"shell": "d", "lies": "in the gap", "spin": "majority", "mean_eV": 0.81, "range_eV": [0.63, 0.88], "filled_percent": 100, "on_the_dopant_percent": 34}, {"shell": "d", "lies": "in the conduction band", "spin": "majority", "mean_eV": 1.42, "range_eV": [1.19, 1.52], "filled_percent": 0, "on_the_dopant_percent": 30}, {"shell": "d", "lies": "in the conduction band", "spin": "minority", "mean_eV": 1.51, "range_eV": [1.13, 1.73], "filled_percent": 0, "on_the_dopant_percent": 33}, {"shell": "d", "lies": "in the conduction band", "spin": "majority", "mean_eV": 2.04, "range_eV": [1.86, 2.27], "filled_percent": 0, "on_the_dopant_percent": 40}, {"shell": "d", "lies": "in the conduction band", "spin": "minority", "mean_eV": 2.23, "range_eV": [2.07, 2.43], "filled_percent": 0, "on_the_dopant_percent": 35}], "energies_looked_at_eV": [-1.1, 2.4], "notes": ["The cell's own gap is narrower than that between these edges, since other states lie between them."]}, "LAK, a meta-GGA made for gaps and bonding": {"k_mesh": "3×3×3, through Γ", "spin": "It was started with a moment, and the array's moments are all parallel. An edge's level is the two spins' mean.", "outcome": "It gives no free carriers.", "moment_bohr_magnetons": {"cell": 1.0, "in_the_dopant's_sphere": 0.49, "in_its_neighbours'": 0.11}, "undoped_gap_eV": 1.193, "conduction_edge": {"note": "It isn't well defined, since the dopant spreads its weight over levels that lie well apart.", "split_in_the_minority_spin_between": [{"shift_eV": -0.203, "weight_percent": 20}, {"shift_eV": -0.082, "weight_percent": 15}, {"shift_eV": 0.007, "weight_percent": 40}, {"shift_eV": 0.109, "weight_percent": 17}]}, "valence_edge": {"shift_eV": -0.055, "weight_kept_percent": 91, "on_the_dopant_percent": 5.9, "minority_spin_over_majority_eV": 0.061}, "gap_between_the_cell's_filled_and_empty_bands_at_the_k_points_run_eV": 0.332, "next_valleys": [{"band": "conduction", "at": "0.25 of the way from K to H", "from_the_edge_when_undoped_eV": 0.164, "change_eV": null}], "impurity_bands_in_the_gap": [{"spin": "majority", "mean_eV": 0.62, "range_eV": [0.46, 0.69], "filled_percent": 100, "on_the_dopant_percent": 32, "on_its_neighbours_percent": 16, "can_hold_electrons": 1}], "dopant's_own_levels": [{"shell": "d", "lies": "in the gap", "spin": "majority", "mean_eV": 0.62, "range_eV": [0.46, 0.69], "filled_percent": 100, "on_the_dopant_percent": 33}, {"shell": "d", "lies": "in the conduction band", "spin": "majority", "mean_eV": 1.35, "range_eV": [1.21, 1.48], "filled_percent": 0, "on_the_dopant_percent": 30}, {"shell": "d", "lies": "in the conduction band", "spin": "minority", "mean_eV": 1.45, "range_eV": [1.26, 1.63], "filled_percent": 0, "on_the_dopant_percent": 32}, {"shell": "d", "lies": "in the conduction band", "spin": "majority", "mean_eV": 1.97, "range_eV": [1.77, 2.22], "filled_percent": 0, "on_the_dopant_percent": 39}, {"shell": "d", "lies": "in the conduction band", "spin": "minority", "mean_eV": 2.13, "range_eV": [1.97, 2.31], "filled_percent": 0, "on_the_dopant_percent": 36}], "energies_looked_at_eV": [-1.1, 2.3]}, "no_result": {"HSE06": "It wasn't run in this cell."}, "agreement": "The methods agree on the number of free carriers."}, "run_times": ["PBEsol relaxation of a doped cell in VASP, 6 runs (72 atoms): 266 to 1,774 s each on 16 vCPUs (AMD EPYC, Intel Xeon).", "r²SCAN+rVV10 relaxation of a doped cell in VASP, 5 runs (72 atoms): 1,370 to 5,370 s each on 32 vCPUs (AMD EPYC, Intel Xeon).", "r²SCAN bands of the doped cell in VASP (72 atoms): 2,651 s on 32 vCPUs (AMD EPYC).", "r²SCAN bands of the undoped cell in VASP (72 atoms): 937 s on 32 vCPUs (AMD EPYC).", "TASK bands of the doped cell in VASP (72 atoms): 1,886 s on 32 vCPUs (AMD EPYC).", "TASK bands of the undoped cell in VASP (72 atoms): 1,331 s on 32 vCPUs (AMD EPYC).", "LAK bands of the doped cell in VASP (72 atoms): 2,164 s on 32 vCPUs (Intel Xeon).", "LAK bands of the undoped cell in VASP (72 atoms): 1,032 s on 32 vCPUs (AMD EPYC).", "r²SCAN+rVV10 stress of the doped cell in VASP (72 atoms): 3,135 s on 32 vCPUs (AMD EPYC).", "r²SCAN+rVV10 stress of the undoped cell in VASP (72 atoms): 695 s on 32 vCPUs (Intel Xeon)."]}